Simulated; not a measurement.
{"formula": "C5H6F6O2", "space_group": "P1", "property": "Bader charges", "method": {"name": "r²SCAN+rVV10, with Bader's analysis of the density", "program": "our DFT code", "known_error": "In our tests on over 100 crystals, our DFT code's and VASP's mean charges of an element differed by 0.01 e in the median, and by about 0.3 e at most, in perchlorates, where our DFT code's match a calculation with all the electrons."}, "notes": ["Sites are numbered by element in the order of the structure's list, and are given only where an element's atoms differ by 0.05 e or more.", "A Bader charge is not an oxidation state: in a salt it's usually smaller, and in an alloy it also counts how the atoms share the space.", "Our own script averages the atoms' charges, and gives any maximum of the density on a bond between two like atoms of a non-metal or metalloid to those atoms.", "The remaining notes are on the crystal's structure and ground state.", "In a crystal of molecules, the gap in r²SCAN+rVV10 was typically 35 to 45% narrower than by G₀W₀ in our tests."], "values": {"mean_charges_e": {"C": 0.95, "H": 0.27, "O": -1.18, "F": -0.67}, "charges_of_unlike_sites_e": {"C1": 1.23, "C2": 1.19, "C3": 0.55, "C4": 0.55, "C5": 1.19, "C6": 1.23, "C7": 1.2, "C8": 0.56, "C9": 0.56, "C10": 1.2, "H1": 0.65, "H2": 0.09, "H3": 0.09, "H4": 0.65, "H5": 0.09, "H6": 0.08, "H7": 0.07, "H8": 0.65, "H9": 0.09, "H10": 0.09, "H11": 0.64, "H12": 0.08}, "mean_basin_volumes_Å3": {"C": 5.3, "H": 4.6, "O": 16.1, "F": 14.0}}, "structure": {"cell": {"a": 4.724, "b": 5.581, "c": 13.094, "alpha": 84.44, "beta": 88.03, "gamma": 87.24}, "sites": [["C", "1a", 0, 0, 0], ["C", "1a", 0.052, 0.9573, 0.1163], ["C", "1a", 0.2053, 0.7174, 0.1474], ["C", "1a", 0.2722, 0.7271, 0.6497], ["C", "1a", 0.4075, 0.9656, 0.6179], ["C", "1a", 0.4795, 0.0036, 0.5016], ["C", "1a", 0.568, 0.2564, 0.4573], ["C", "1a", 0.6892, 0.2613, 0.348], ["C", "1a", 0.7849, 0.2691, 0.8503], ["C", "1a", 0.9029, 0.2576, 0.9574], ["H", "1a", 0.0664, 0.6246, 0.2867], ["H", "1a", 0.0814, 0.5742, 0.123], ["H", "1a", 0.075, 0.721, 0.6095], ["H", "1a", 0.3869, 0.6399, 0.79], ["H", "1a", 0.4131, 0.712, 0.1088], ["H", "1a", 0.4181, 0.5824, 0.6273], ["H", "1a", 0.5373, 0.1813, 0.3015], ["H", "1a", 0.5614, 0.5845, 0.2924], ["H", "1a", 0.5913, 0.1701, 0.8541], ["H", "1a", 0.8869, 0.1528, 0.3478], ["H", "1a", 0.8981, 0.591, 0.795], ["H", "1a", 0.941, 0.1813, 0.8007], ["O", "1a", 0.2134, 0.7065, 0.7564], ["O", "1a", 0.2398, 0.6932, 0.2546], ["O", "1a", 0.7441, 0.4991, 0.3096], ["O", "1a", 0.7198, 0.5098, 0.8133], ["F", "1a", 0.1321, 0.3985, 0.9548], ["F", "1a", 0.1985, 0.143, 0.1448], ["F", "1a", 0.2362, 0.154, 0.6446], ["F", "1a", 0.2433, 0.9393, 0.9488], ["F", "1a", 0.2498, 0.9497, 0.4504], ["F", "1a", 0.3341, 0.4096, 0.4586], ["F", "1a", 0.6525, 0.974, 0.6695], ["F", "1a", 0.6932, 0.8425, 0.4812], ["F", "1a", 0.7086, 0.3464, 0.0246], ["F", "1a", 0.7572, 0.335, 0.5211], ["F", "1a", 0.801, 0.8469, 0.9785], ["F", "1a", 0.7949, 0.9657, 0.1669]], "relaxed_in": "r²SCAN+rVV10", "starting_structure": "a measured one from the Crystallography Open Database"}, "ground_state": {"method": "r²SCAN+rVV10", "program": "our DFT code", "energy_above_hull_meV_per_atom": 245, "magnetic_order": "none"}, "notes_on_the_results": {"notes": ["The remaining notes are on the crystal's structure and ground state.", "Its volume ends 7% smaller than in the measured structure from which it began. The calculation leaves out thermal and zero-point expansion."]}, "run_times": {"this_property": ["Our DFT code, r²SCAN+rVV10 single point with Bader charges (38 atoms, 120 k-points): 47 s on 16 vCPUs (AMD EPYC)."]}}